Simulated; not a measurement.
{"formula": "ZnSiO3", "space_group": "C2/c", "property": "point defect", "of": {"defect": "Zn on Si's site"}, "method": {"name": "r²SCAN supercell at one k-point, searched from several starting structures in PBEsol, corrected for its size, and set against HSE06's band edges", "program": "VASP 6.6.1, with our DFT code for the band edges and the permittivity, and pydefect 0.10.1 for the correction", "known_error": "This sort of defect wasn't checked systematically, but donors' levels deeper than 0.1 eV were 0.4 eV from measured ones on average, and anion vacancies' 0.6 eV, and localised holes were up to 0.8 eV too deep; formation energies were 0.5 eV off for Schottky and Frenkel pairs, nearly all in halides, and a like calculation of neutral oxygen vacancies was 0.8 eV off."}, "notes": ["Charges from +2 to −2 were calculated, in a supercell of 80 atoms whose images lie 9.8 Å apart. There, at one mean-value k-point, away from Γ, VASP relaxed 13 defect structures with PBEsol, and then, with r²SCAN, the best at each charge that the defect held. A relaxation stops, often at its first step in the second functional, once it is predicted to gain under 4 meV more in the first or 8 meV in the second, and that gain is counted. One that runs out of steps may have up to 50 meV left. The size correction (after Kumagai and Oba) uses a static permittivity of 6.1 to 9.9 by axis.", "This Zn has no valence electron left to give once the defect's charge is −2, so at 0 the further holes are on the host's atoms, some of which may have formed a new bond. Only the nearest neighbours are listed, so longer bonds may be left out. HSE06 often makes so wide a gap too narrow, by a few tenths of an eV or, in the widest, by over 2 eV, so levels may lie further from one edge or both than is given, and one just inside the true gap may be missed. The edges' error also passes into the formation energies of charged states, and of those with a shallow or localised carrier.", "The remaining notes are on the crystal's structure and ground state.", "The measured crystal that matches it was made under high pressure, and may be only metastable at normal pressure.", "The gap in r²SCAN is typically 20 to 30% too narrow, by our tests."], "caution": "Some of these results are doubtful; see the notes after them.", "structure": {"cell": {"a": 9.8, "b": 9.204, "c": 5.294, "beta": 111.72}, "sites": [["Zn", "4e", 0, 0.109, 0.25], ["Zn", "4e", 0, 0.766, 0.25], ["Si", "8f", 0.1976, 0.4154, 0.2334], ["O", "8f", 0.1207, 0.2606, 0.1253], ["O", "8f", 0.1231, 0.0865, 0.644], ["O", "8f", 0.1448, 0.4735, 0.4737]], "relaxed_in": "r²SCAN", "starting_structure": "a measured one from the Crystallography Open Database"}, "values": {"host_band_gap_eV": 5.54, "stable_charges": [0, -1, -2], "further_charges_may_be_stable": true, "transition_levels": [{"charges": "0/-1", "above_valence_band_eV": null, "below_conduction_band_eV": null}, {"charges": "-1/-2", "above_valence_band_eV": 2.76, "below_conduction_band_eV": 2.79, "kind": "hole localised at the defect"}], "formation_energy_with_fermi_level_at_valence_band_top_eV": {"0": 4.17, "-1": 5.22, "-2": 7.98}, "formation_energy_with_fermi_level_in_mid_gap_eV": 2.44, "growth_for_these_energies": {"favours_the_defect": "most", "chemical_potentials_from_elements_at_0_K_eV": {"Zn": -2.29, "Si": -6.86}, "in_equilibrium_with": ["the phases into which the crystal would decompose, in its place", "O₂ gas at 1000 K and 1 bar", "solid Zn₂SiO₄ from the Materials Project"]}, "opposite_growth": {"chemical_potentials_from_elements_at_0_K_eV": {"Zn": 0.0, "Si": -2.29}, "in_equilibrium_with": ["the phases into which the crystal would decompose, in its place", "elemental Zn", "solid SiO₂ from the Materials Project"], "adds_to_formation_energy_eV": 2.29}, "unpaired_electrons": {"0": 0, "-1": 1, "-2": 0}, "capture_of_a_carrier": {"charge_before": -1, "captures": "electron", "zero_phonon_line_eV": 2.79, "relaxation_energy_eV": 0.97, "mean_phonon_energy_meV": 57, "huang_rhys_factor": 17.0, "classical_barrier_to_nonradiative_capture_eV": 0.85, "emission_peak_if_radiative_eV": 1.82, "emission_width_at_300_K_eV": 0.62}}, "ground_state": {"method": "r²SCAN", "program": "our DFT code", "energy_above_hull_meV_per_atom": 28, "magnetic_order": "none"}, "notes_on_the_results": {"notes": ["Aligned by the mean electrostatic potential, HSE06's valence-band top lies 0.98 eV below r²SCAN's, and its conduction-band bottom 0.37 eV above r²SCAN's, whose gap is 4.19 eV with the supercell's settings. Unless it is said below, a deep level stays put while those edges move, so its depth changes by that edge's shift.", "The level (0/−1) isn't settled, since if the localised hole comes out too deep, it comes out too near the valence band. The crossing (0/−2) doesn't depend on that, and lies 1.91 eV above the valence-band top. At the level (−1/−2) the hole is localised on a single O (one with 3 Zn neighbours). Its energy is taken from the orbital that it empties, in the distorted cell with that orbital filled, since r²SCAN would spread it out, and moves with the valence-band top from r²SCAN to HSE06.", "At a charge of −2, it has 4 O at 1.87 to 1.99 Å, where Si had 4 O at 1.63 Å, and lies 0.3 Å off the site, and one O atom has moved 0.8 Å away from the defect's site. At a charge of 0, it has 3 O at 1.84 to 1.93 Å, where Si had 4 O at 1.63 Å (of which 1 O is now 2.32 Å away), and lies 0.7 Å off the site, and 2 O atoms have moved 1.0 to 1.2 Å off their sites. At a charge of −1 the defect has the localised hole. 74% of its orbital is on one O, with 8% on one Zn nearby. The O's 3 bonds to Zn, of 1.84 to 1.94 Å, lengthen by between 0.03 and 0.15 Å. The O moves 0.24 Å relative to those neighbours.", "These energies put the crystal 28 meV per atom above its competing phases of other formulas, which is within the functional's error, so it is taken as level with them, which narrows the chemical potentials' range or fixes them.", "At a charge of −1 the defect can capture an electron from the conduction-band bottom, which frees 2.79 eV. The atoms then move, by 2.5 amu^½ Å in mass-weighted distance, and give 0.97 eV to phonons, so the emission peaks at 1.82 eV. Of that relaxation, 0.42 eV is the correction for the cell's size, mostly for the ions' polarisation beyond it. The motion and its forces are only those within the cell. By the forces that set off that motion, the phonons' mean energy is 57 meV, and so the Huang–Rhys factor is 17. That makes the band 0.55 eV wide at half its height in the cold, and 0.62 eV at 300 K. The two states' parabolas cross 0.85 eV up, which is the classical barrier to capture without light. Any error in HSE06's gap passes into these energies. Stiff modes rule the phonons' mean energy, so the Huang–Rhys factor is a lower bound. In our tests in GaN, this method's emission peaks were 0.15 to 0.9 eV too low.", "At a charge of +1, r²SCAN's own state would be stable. It is left out, since this method can't put a further hole's energy on the same footing as the trapped first one's, so the defect may well turn positive.", "These further numbers aren't settled. A state at a charge of +1 isn't counted, since this method can't put a further, loosely held hole on the same footing as the trapped first one. If it is counted, then by r²SCAN's own states, at +2, +1, 0, −1 and −2, without the trapped one, (+1/0) lies 1.09 eV above the valence-band top.", "By this method a hole also traps itself in the perfect crystal, by 0.60 eV, so no more than the rest of its depth binds it to the defect.", "These numbers aren't settled, and are only for information. Counted from the valence-band top, the runs put the level (0/−1) at 1.06 eV.", "O₂ is taken as no richer than at 1000 K and 1 bar, and all else is at 0 K. With the Fermi level less than 1.55 eV below the conduction-band bottom its energy is below zero, so it would form until it had pushed the Fermi level back."]}, "run_times": {"this_property": ["Our DFT code, r²SCAN single point (20 atoms, 45 k-points): 14 s on 4 vCPUs (Intel Xeon Platinum 8259CL).", "Our DFT code, HSE06 single point with band energies (20 atoms, 24 k-points, bands at 1 k-point): 40 s on 16 vCPUs (AMD EPYC).", "Our DFT code, r²SCAN single point with band energies (20 atoms, 90 k-points, bands at 4 k-points): 15 s on 4 vCPUs (AMD EPYC).", "Our DFT code, r²SCAN DFPT Γ-point phonons, permittivity and Born charges with their ground state (20 atoms, 45 k-points, further k-points of its own for the field's response): 4 s on one H100 GPU.", "pydefect, finite-size charge corrections, 21 runs: 2 to 4 s each on 4 vCPUs (AMD EPYC), summing to 54 s.", "Its runs, timed or not, include those on the perfect crystal, and any on an element, but not those behind its hull of competing phases."]}}